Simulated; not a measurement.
{"formula": "Ca2InGaO5", "space_group": "Cmc2_1", "property": "refractive index and optical absorption", "method": {"name": "r²SCAN by independent particles, moved to HSE06's gap, without excitons, local fields, phonons or spin–orbit coupling", "program": "dft", "known_error": "In our tests on 54 crystals with direct gaps over 1.2 eV, it missed the refractive index measured below the gap by 3% on average, while Abbe numbers were about a quarter too high, and absorption near the edge was often only half the measured."}, "notes": ["The remaining notes are on the crystal's structure and ground state.", "The gap in r²SCAN is typically 20 to 30% too narrow, by our tests."], "values": {"refractive_index_at_long_wavelengths": 1.88, "electronic_permittivity": 3.52, "refractive_index_at_589_nm": 1.91, "refractive_index_at_589_nm_by_polarisation": {"along a": 1.92, "along b": 1.9, "along c": 1.91}, "birefringence_at_long_wavelengths": 0.025, "birefringence_at_589_nm": 0.027, "abbe_number": 35, "onset_of_direct_absorption_at_1_per_μm_eV": 4.29, "onset_above_band_gap_eV": 0.21, "onset_of_direct_absorption_at_10_per_μm_eV": 5.14, "direct_absorption_at_589_nm_per_μm": 0, "efficiency_of_an_ideal_solar_cell_0.5_μm_thick_by_direct_absorption_percent": 0.0}, "structure": {"cell": {"a": 3.217, "b": 13.445, "c": 10.706}, "sites": [["Ca", "4a", 0, 0.1251, 0], ["Ca", "4a", 0, 0.1277, 0.4817], ["In", "4a", 0, 0.2356, 0.7271], ["Ga", "4a", 0, 0.4961, 0.2514], ["O", "4a", 0, 0.067, 0.7052], ["O", "4a", 0, 0.2738, 0.3634], ["O", "4a", 0, 0.284, 0.0894], ["O", "4a", 0, 0.3869, 0.664], ["O", "4a", 0, 0.4917, 0.9232]], "relaxed_in": "r²SCAN", "starting_structure": "a calculated one from the Alexandria database"}, "ground_state": {"method": "r²SCAN", "program": "dft", "energy_above_hull_meV_per_atom": 13, "magnetic_order": "none"}, "notes_on_the_results": {"notes": ["Every transition is moved up by 0.92 eV, which makes the least direct gap 4.16 eV, as in HSE06. The band gap in HSE06 is 4.08 eV, and without phonons nothing is absorbed between the two.", "The transition across r²SCAN's least direct gap, at Γ, is forbidden or nearly so: its Kane energy 2|p|²/m is under 0.01 eV. The first transition at that point whose mean Kane energy is 1 eV or more lies 0.11 eV higher.", "Some polarisation reaches 1 per μm at 4.23 eV, and at 4.42 eV all of them do, a spread of 0.18 eV. By axis, it is first reached at 4.42 eV along a, 4.30 eV along b and 4.23 eV along c.", "Up to 11 eV, the mean ε₂, smoothed, has a peak of 4.4 at 10.0 eV.", "The onsets share the error of HSE06's gap. In our tests on crystals other than halides to which it gave 4 to 6 eV, HSE06 missed 14 measured band gaps by 0.4 eV on average, nearly always too narrow, and 28 edges of absorption by as much, either way."]}, "run_times": {"this_property": ["HSE06 single point with band energies (18 atoms, 24 k-points, bands at 4 k-points): 37 s on 16 vCPUs (AMD EPYC).", "r²SCAN single point with independent-particle optics, 2 runs (18 atoms, 96 k-points): 39 s (1 k-point for the optics, 48 empty bands) and 9.3 min (72 empty bands) on 4 vCPUs (AMD EPYC).", "Together these used 50 vCPU-minutes."]}}